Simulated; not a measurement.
{"formula": "Na4MgH6", "space_group": "Cc", "property": "orbital make-up of the electronic states", "method": {"name": "r²SCAN, with Löwdin's projections of the states", "program": "our DFT code", "known_error": "In our tests on 61 crystals, our DFT code and VASP agreed within 0.05 eV on a centre and 1 point on a share nine times in ten, but another choice of orbitals often changes a share by 10 to 60% of itself, and typically moves a centre by 0.1 eV, or by 0.3 for an early metal's d and 0.7 for a metal's p."}, "notes": ["Our DFT code projects the states on free atoms' orbitals, made orthogonal by Löwdin's method, and our own script averages over energy, so counts and shares are approximate.", "A shell's centre is the mean energy of the middle 80% of its filled states, over all its element's atoms, and its marks are the means around their 10% and 90% points. Its count includes its share of the bonds, so a formally empty shell has one too.", "Energies are from the valence-band top, and states are counted down to −12 eV. A shell may have gaps between its marks, so its centre is a mean and needn't be a level. Weight in a distant band can pull a mark far out, and the centre too.", "The shares of the highest filled and the lowest empty state are means over any states that are degenerate with them. Those within 0.3 eV can differ, since a flatter band nearby can outweigh that state.", "The remaining notes are on the crystal's structure and ground state.", "The gap in r²SCAN is typically 20 to 30% too narrow, by our tests."], "caution": "Some of these results are doubtful; see the notes after them.", "values": {"filled_shells": {"H 1s": {"electrons_per_atom": 1.6, "centre_eV": -1.41, "lower_mark_eV": -3.2, "upper_mark_eV": -0.2}}, "shares_within_0.3_eV_of_the_valence_band_top_percent": {"H 1s": 94, "the rest": 6}, "shares_within_0.3_eV_of_the_conduction_band_bottom_percent": {"H 1s": 6, "the rest": 94}, "shares_of_the_highest_filled_state_percent": {"H 1s": 92, "the rest": 8}, "shares_of_the_lowest_empty_state_percent": {"H 1s": 5, "the rest": 95}}, "structure": {"cell": {"a": 9.733, "b": 5.818, "c": 11.854, "beta": 108.28}, "sites": [["Na", "4a", 0, 0.171, 0], ["Na", "4a", 0.1041, 0.2528, 0.2784], ["Na", "4a", 0.3078, 0.1944, 0.8515], ["Na", "4a", 0.3926, 0.2659, 0.1728], ["Mg", "4a", 0.16, 0.3331, 0.576], ["H", "4a", 0.0322, 0.4826, 0.124], ["H", "4a", 0.0517, 0.1816, 0.438], ["H", "4a", 0.1103, 0.0711, 0.6684], ["H", "4a", 0.2194, 0.3893, 0.9878], ["H", "4a", 0.345, 0.344, 0.6858], ["H", "4a", 0.3469, 0.1845, 0.3409]], "relaxed_in": "r²SCAN", "starting_structure": "a calculated one from the Alexandria database"}, "ground_state": {"method": "r²SCAN", "program": "our DFT code", "energy_above_hull_meV_per_atom": 65, "magnetic_order": "none"}, "notes_on_the_results": {"notes": ["The rest of the states lies in shells that aren't named, such as most elements' outer s, or in no orbital, as between the atoms. At the conduction-band bottom it is so large that the named shells are a poor description. Most metals' empty p shells aren't projected on, so their neighbours' counts and shares take in part of that weight."]}, "run_times": {"this_property": ["Our DFT code, r²SCAN single point with density of states (22 atoms, 5×5×5 k-mesh, 12×12×12 k-mesh for the density of states): 58 s on 16 vCPUs (AMD EPYC)."]}}